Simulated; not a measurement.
{"material": "amorphous SiO₂/largely crystalline HfO₂ with an oxide layer of 50% Be and 50% Sn", "family": "dipole layers between amorphous silica and largely crystalline hafnia", "design": {"dopant": "Sn", "codopant": "Be", "share": 50}, "added_cations_1e14_per_cm2": {"Be": 3.63, "Sn": 3.63}, "method": "Learned potentials made this structure. NEP89 quenched the two films, and PET-MAD relaxed them, and then, with every mass set to 25 u, melted the middle of the stack at 5000 K, held it at 3200 K for 4.5 ps, cooled it to 1400 K in 9 ps and then to 100 K, and relaxed it. r²SCAN at 500 eV (PAW, Γ point, dipole correction) then relaxed it for up to 12 steps, towards 0.12 eV/Å. Atoms tagged 0 stayed where the potentials put them, and those tagged 2 moved as one body. The undoped stacks' and crystalline oxides' values were calculated beforehand in the DFT code, with the same PAW files. A threshold shift is the vacuum step of a blank, which is the same stack with a layer of HfO₂, less this stack's.", "check_against_measurements": "This method missed its check: for six elements, differences between mean shifts were 0.32 V off, where 0.25 was allowed and predicting no change gives 0.44. That supports a large change's direction, and not its size. The other quantities are unchecked. No measured shift was compared for Be. No measured shift was compared for Sn.", "limits": "There is no silicon channel, gate metal or fixed charge, and the layer was put at the interface by hand. The potentials have no explicit long-range electrostatics. PET-MAD's energies favour large dipoles more than r²SCAN's do, so it probably exaggerates differences between layers. The slab's free faces can set its gap. The melt's height is fixed by an assumed volume for each oxide, which the added thickness mostly repeats.", "note": "This is one small glass. Its step scatters from glass to glass by 0.6 to 1.2 V, depending on the layer, so only the mean of many is a prediction. A state's shares are as the DFT code divides it among the atoms, and another division would give other shares.", "zero_of_the_shifts": "The blank only adds HfO₂ to HfO₂, which should shift nothing, yet its vacuum step lies 0.26 ± 0.05 V from that of the stack with no layer, for an unknown cause. So the zero of these shifts is unsure by about that much, and those from the blank were mostly more negative than the measured ones.", "threshold_shift_of_all_cells_V": {"mean": -0.002, "standard_error": 0.074, "cells": 120, "mean_from_the_stack_with_no_layer": 0.257}, "left_out_of_the_mean_because": "the gap was under 0.2 eV", "r2SCAN": {"vacuum_step_hafnia_less_silica_eV": -2.171, "slab_gap_eV": 0.012, "highest_filled_state_shares": {"O": 0.82, "Si": 0.03, "Hf": 0.01, "Be": 0.0, "Sn": 0.14}, "lowest_empty_state_shares": {"O": 0.74, "Si": 0.01, "Hf": 0.01, "Be": 0.02, "Sn": 0.21}, "threshold_shift_V": 1.397, "largest_force_left_eV_per_angstrom": 0.052, "dopants": {"Be": {"effective_coordination_number": 2.95, "oxygen_bond_angstrom": 1.549, "share_of_its_oxygens_on_Si": 0.75, "share_of_its_oxygens_on_Hf": 0.25}, "Sn": {"effective_coordination_number": 4.53, "oxygen_bond_angstrom": 2.029, "share_of_its_oxygens_on_Si": 0.24, "share_of_its_oxygens_on_Hf": 0.76}}, "Si_O_Si_bridges": 43, "oxygens_on_one_Si": 10, "O_O_bonds": 0}, "structure_from_the_learned_potentials": {"cell_angstrom": [10.5, 10.5, 29.0], "elements": "O O O O O O Si O O O O Si O Si O O O O O O Si Si O O O Si O O Si Si O O Si O O O Si Si O O O Si O Si O Si O O O O O Si Si Si O O Si Si O Si O Si O Si O O O Si O O O Si O O O Hf O O O Hf Hf Hf O O O Hf Hf O O O O O O O O O O O Hf O O Hf O Hf O Hf O O Hf Hf O O Hf O O Hf Hf Hf O O O O O Hf Hf Hf O O O O O O Hf O O O Hf Hf O O Hf Hf O O Be O O Sn O Be O O Sn O O Be O Be O O Sn O O Sn", "tags": "10001101011011010100010001101011110100110100101110011000110110110010001012112222121121221212222111111221211221212112211222212111121221121112221211111111111111111111", "positions_angstrom": [[0.778, 5.067, 10.307], [0.661, 9.747, 8.445], [6.392, 0.08, 6.18], [7.056, 6.276, 8.07], [9.363, 1.334, 12.267], [6.721, 4.342, 10.02], [3.548, 4.322, 8.692], [1.414, 1.573, 13.338], [1.014, 5.761, 5.822], [2.954, 8.685, 7.448], [6.416, 6.932, 13.572], [2.032, 4.522, 6.121], [3.618, 6.291, 12.287], [6.466, 9.672, 10.223], [0.21, 8.219, 6.327], [8.702, 2.118, 9.748], [8.786, 9.761, 7.17], [3.72, 5.278, 9.962], [6.623, 9.384, 8.594], [3.448, 2.837, 9.339], [7.683, 5.137, 9.001], [3.122, 7.503, 13.212], [4.848, 4.446, 7.722], [6.923, 8.059, 6.245], [3.56, 4.6, 5.469], [10.299, 6.284, 9.818], [5.17, 4.221, 12.02], [0.083, 6.417, 8.233], [2.276, 9.357, 8.71], [8.781, 2.547, 8.194], [6.256, 8.368, 11.238], [2.529, 3.956, 11.984], [7.524, 6.608, 14.679], [4.371, 8.532, 13.202], [0.452, 0.403, 6.067], [0.012, 4.416, 12.712], [10.4, 6.648, 6.623], [6.131, 1.59, 6.747], [0.773, 2.429, 10.984], [6.781, 9.528, 13.626], [1.228, 3.154, 5.672], [0.926, 3.972, 11.487], [7.602, 1.926, 7.307], [0.953, 1.858, 6.633], [10.476, 7.614, 10.753], [5.069, 4.354, 6.116], [8.752, 5.871, 10.007], [5.319, 0.204, 10.628], [6.911, 2.234, 11.647], [2.431, 1.623, 7.242], [10.278, 2.245, 7.687], [0.5, 1.202, 12.054], [8.215, 1.37, 11.104], [3.51, 1.493, 8.435], [5.62, 2.829, 5.796], [5.017, 1.381, 7.901], [5.966, 8.387, 12.858], [6.699, 3.882, 11.593], [8.871, 6.285, 6.137], [3.806, 4.912, 11.534], [0.701, 10.202, 11.437], [7.275, 6.494, 6.478], [9.05, 6.213, 14.069], [1.15, 8.654, 11.222], [2.263, 4.556, 7.733], [8.531, 4.134, 8.062], [7.874, 10.354, 10.704], [10.399, 9.663, 6.999], [6.222, 5.468, 5.723], [3.064, 0.186, 9.244], [2.273, 8.471, 10.083], [7.186, 9.444, 7.059], [7.362, 5.561, 15.897], [4.078, 10.241, 23.519], [4.112, 9.177, 19.602], [9.366, 8.164, 19.388], [9.315, 2.594, 21.517], [7.575, 7.801, 23.473], [7.58, 10.243, 23.521], [5.826, 3.842, 23.101], [5.656, 2.621, 19.406], [7.577, 1.183, 21.996], [7.813, 0.166, 15.905], [7.567, 1.663, 19.848], [4.076, 2.548, 23.468], [0.775, 9.945, 17.383], [4.081, 6.428, 21.995], [9.328, 0.064, 21.707], [0.742, 9.064, 19.339], [4.075, 4.991, 23.527], [0.422, 0.947, 15.987], [2.321, 2.588, 21.516], [0.581, 4.988, 23.531], [9.323, 7.842, 21.516], [5.83, 0.065, 21.704], [4.183, 6.676, 19.906], [5.801, 1.437, 17.867], [7.593, 9.3, 19.625], [2.208, 2.543, 19.296], [2.417, 6.248, 18.094], [9.121, 4.389, 18.328], [5.83, 9.093, 23.093], [5.823, 2.591, 21.513], [2.166, 1.919, 15.889], [7.576, 4.993, 23.531], [9.429, 2.642, 19.393], [4.221, 4.99, 16.36], [0.571, 2.546, 23.472], [9.325, 3.843, 23.106], [5.872, 8.181, 19.39], [5.829, 5.312, 21.711], [5.896, 6.806, 17.91], [7.578, 6.431, 22.001], [9.317, 9.555, 17.872], [2.642, 9.036, 17.591], [2.331, 9.09, 23.094], [0.581, 6.425, 21.998], [7.542, 0.172, 17.965], [0.692, 3.879, 19.628], [2.337, 7.837, 21.509], [7.57, 2.55, 23.474], [4.085, 7.799, 23.467], [9.329, 5.316, 21.719], [2.469, 7.947, 19.323], [4.077, 1.179, 21.994], [0.56, 5.299, 18.235], [0.471, 6.614, 19.834], [7.724, 6.696, 19.767], [0.466, 1.41, 19.884], [0.586, 7.796, 23.465], [4.015, 1.333, 19.798], [2.329, 5.31, 21.708], [9.328, 9.094, 23.099], [3.882, 3.783, 19.307], [6.265, 4.321, 18.559], [0.579, 10.237, 23.524], [4.394, 5.416, 18.233], [4.12, 0.044, 17.889], [0.616, 5.544, 16.073], [2.326, 0.062, 21.705], [0.576, 1.178, 21.998], [2.327, 3.842, 23.101], [1.843, 3.524, 17.298], [5.83, 7.84, 21.509], [9.151, 4.97, 13.008], [3.697, 0.759, 16.04], [8.07, 8.035, 15.377], [7.615, 5.674, 17.905], [2.615, 3.393, 14.568], [7.508, 9.511, 14.937], [8.923, 1.748, 17.692], [2.152, 1.042, 17.956], [2.516, 5.136, 15.475], [7.782, 4.549, 12.542], [5.861, 9.443, 17.723], [4.878, 1.125, 11.694], [0.593, 8.721, 15.828], [2.766, 2.497, 13.071], [1.763, 8.17, 12.642], [2.699, 6.895, 14.647], [9.011, 1.874, 15.53], [3.971, 1.751, 12.603], [9.444, 6.84, 17.651], [10.008, 7.19, 15.632]]}, "structure_after_r2SCAN": {"cell_angstrom": [10.5, 10.5, 29.0], "elements": "O O O O O O Si O O O O Si O Si O O O O O O Si Si O O O Si O O Si Si O O Si O O O Si Si O O O Si O Si O Si O O O O O Si Si Si O O Si Si O Si O Si O Si O O O Si O O O Si O O O Hf O O O Hf Hf Hf O O O Hf Hf O O O O O O O O O O O Hf O O Hf O Hf O Hf O O Hf Hf O O Hf O O Hf Hf Hf O O O O O Hf Hf Hf O O O O O O Hf O O O Hf Hf O O Hf Hf O O Be O O Sn O Be O O Sn O O Be O Be O O Sn O O Sn", "tags": "10001101011011010100010001101011110100110100101110011000110110110010001012112222121121221212222111111221211221212112211222212111121221121112221211111111111111111111", "positions_angstrom": [[0.748, 5.024, 10.249], [0.661, 9.747, 8.445], [6.392, 0.08, 6.18], [7.056, 6.276, 8.07], [9.294, 1.344, 12.272], [6.686, 4.314, 9.978], [3.548, 4.322, 8.692], [1.472, 1.508, 13.182], [1.014, 5.761, 5.822], [2.928, 8.66, 7.51], [6.284, 6.846, 13.303], [2.032, 4.522, 6.121], [3.347, 6.167, 12.331], [6.422, 9.646, 10.185], [0.21, 8.219, 6.327], [8.642, 2.11, 9.757], [8.786, 9.761, 7.17], [3.708, 5.318, 9.937], [6.623, 9.384, 8.594], [3.448, 2.837, 9.339], [7.683, 5.137, 9.001], [2.969, 7.456, 13.218], [4.848, 4.446, 7.722], [6.923, 8.059, 6.245], [3.56, 4.6, 5.469], [10.273, 6.253, 9.797], [5.105, 4.227, 11.982], [0.083, 6.417, 8.233], [2.247, 9.367, 8.766], [8.781, 2.547, 8.194], [6.114, 8.289, 11.06], [2.498, 3.818, 11.78], [7.44, 6.533, 14.36], [4.221, 8.453, 13.045], [0.452, 0.403, 6.067], [-0.023, 4.286, 12.632], [10.4, 6.648, 6.623], [6.131, 1.59, 6.747], [0.681, 2.352, 10.873], [6.602, 9.484, 13.384], [1.228, 3.154, 5.672], [0.876, 3.891, 11.381], [7.602, 1.926, 7.307], [0.953, 1.858, 6.633], [10.424, 7.576, 10.725], [5.069, 4.354, 6.116], [8.734, 5.83, 10.034], [5.312, 0.214, 10.593], [6.753, 2.154, 11.586], [2.431, 1.623, 7.242], [10.278, 2.245, 7.687], [0.436, 1.161, 11.97], [8.149, 1.325, 11.078], [3.51, 1.493, 8.435], [5.62, 2.829, 5.796], [5.017, 1.381, 7.901], [5.798, 8.31, 12.667], [6.617, 3.852, 11.536], [8.871, 6.285, 6.137], [3.725, 4.896, 11.488], [0.558, 10.155, 11.402], [7.275, 6.494, 6.478], [8.975, 6.248, 13.708], [1.062, 8.618, 11.232], [2.263, 4.556, 7.733], [8.531, 4.134, 8.062], [7.837, 10.299, 10.727], [10.399, 9.663, 6.999], [6.222, 5.468, 5.723], [3.064, 0.186, 9.244], [2.234, 8.492, 10.138], [7.186, 9.444, 7.059], [7.325, 5.422, 15.52], [3.939, 10.135, 23.076], [3.968, 9.089, 19.139], [9.22, 8.11, 18.988], [9.175, 2.489, 21.075], [7.435, 7.695, 23.031], [7.441, 10.138, 23.079], [5.686, 3.736, 22.659], [5.512, 2.525, 18.981], [7.438, 1.078, 21.554], [7.699, 0.103, 15.533], [7.433, 1.53, 19.402], [3.936, 2.442, 23.026], [0.637, 9.943, 17.066], [3.941, 6.323, 21.553], [9.188, -0.041, 21.265], [0.609, 8.974, 18.928], [3.935, 4.886, 23.084], [0.208, 0.994, 15.621], [2.181, 2.482, 21.074], [0.441, 4.882, 23.089], [9.183, 7.736, 21.073], [5.69, -0.04, 21.262], [4.044, 6.597, 19.463], [5.64, 1.361, 17.426], [7.427, 9.212, 19.244], [2.093, 2.479, 18.862], [2.315, 6.134, 17.617], [9.005, 4.336, 17.948], [5.69, 8.988, 22.651], [5.684, 2.486, 21.071], [2.053, 1.824, 15.391], [7.436, 4.887, 23.088], [9.302, 2.58, 18.988], [4.219, 4.846, 15.991], [0.431, 2.44, 23.029], [9.185, 3.737, 22.663], [5.724, 8.092, 18.968], [5.69, 5.207, 21.269], [5.796, 6.728, 17.475], [7.438, 6.326, 21.559], [9.173, 9.586, 17.544], [2.461, 8.973, 17.179], [2.192, 8.985, 22.652], [0.442, 6.32, 21.556], [7.365, 0.105, 17.646], [0.568, 3.784, 19.206], [2.197, 7.732, 21.067], [7.43, 2.444, 23.032], [3.945, 7.693, 23.024], [9.189, 5.21, 21.276], [2.334, 7.839, 18.878], [3.938, 1.074, 21.551], [0.41, 5.229, 17.837], [0.372, 6.537, 19.401], [7.596, 6.613, 19.342], [0.314, 1.304, 19.379], [0.446, 7.691, 23.023], [3.866, 1.233, 19.35], [2.19, 5.204, 21.266], [9.189, 8.989, 22.656], [3.764, 3.687, 18.883], [6.18, 4.236, 18.211], [0.439, 10.132, 23.082], [4.332, 5.315, 17.842], [3.981, -0.044, 17.433], [0.435, 5.491, 15.686], [2.186, -0.044, 21.263], [0.437, 1.072, 21.556], [2.187, 3.736, 22.659], [1.72, 3.508, 16.848], [5.691, 7.735, 21.067], [9.122, 4.903, 12.854], [3.55, 0.629, 15.563], [7.929, 7.958, 15.092], [7.506, 5.597, 17.513], [2.632, 3.395, 14.272], [7.372, 9.393, 14.651], [8.672, 1.781, 17.247], [2.036, 1.016, 17.468], [2.41, 5.057, 15.348], [7.748, 4.386, 12.496], [5.745, 9.368, 17.296], [5.194, 1.273, 11.634], [0.364, 8.822, 15.441], [2.826, 2.545, 12.85], [1.599, 8.131, 12.673], [2.623, 6.901, 14.679], [8.852, 1.727, 15.206], [4.104, 1.808, 12.482], [9.324, 6.813, 17.269], [9.929, 7.189, 15.287]]}, "run_times": ["melt and quench of 2 cells with the learned potential PET-MAD, 64 runs (164 atoms): 2,167 to 7,486 s each on 4 vCPUs (AMD EPYC, Intel Xeon).", "r²SCAN relaxation, 128 runs (164 atoms): 135 to 988 s each on 16 vCPUs (AMD EPYC, Intel Xeon).", "HSE06 single point, 4 runs (164 atoms): 730 to 1,393 s each on 16 vCPUs (AMD EPYC, Intel Xeon)."]}